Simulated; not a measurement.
{"formula": "Zn3Al2Se6", "space_group": "R3", "property": "electronic permittivity and Born charges", "method": {"name": "HSE06 perturbation theory, with the ions held, on the structure from r²SCAN", "program": "dft", "known_error": "In our tests of HSE06 on 19 crystals without moments, the electronic permittivity was typically 2% from the measured one, and at worst 35% too low."}, "notes": ["The indices and the reflectance, at normal incidence, hold well below the gap and above the vibrations, and the polarisability is by Clausius and Mossotti's relation. A single permittivity is a mean over directions, and the single index and the reflectance follow from the mean electronic permittivity. The principal indices are listed lowest first, and the birefringence is their spread.", "Tensors have x along a and y in the plane of a and b, and a Born tensor is that of the atom at its site's listed position, with a row for each direction of the field. An element's sites are numbered in the structure's order.", "The structure's stability wasn't tested in HSE06.", "The remaining notes are on the crystal's structure and ground state.", "The gap in r²SCAN is typically 20 to 30% too narrow, by our tests."], "caution": "Some of these results are doubtful; see the notes after them.", "structure": {"cell": {"a": 6.871, "c": 19.322}, "sites": [["Zn", "9b", 0.0058, 0.3153, 0], ["Al", "3a", 0, 0, 0.1646], ["Al", "3a", 0, 0, 0.501], ["Se", "3a", 0, 0, 0.29], ["Se", "3a", 0, 0, 0.6267], ["Se", "3a", 0, 0, 0.9476], ["Se", "9b", 0.0031, 0.3348, 0.1273]], "relaxed_in": "r²SCAN", "starting_structure": "a calculated one, made by putting other elements into a structure from the Materials Project or the Crystallography Open Database and relaxing it with the learned potential PET-OMat"}, "values": {"electronic_permittivity": 5.59, "refractive_index": 2.36, "principal_refractive_indices": [2.353, 2.353, 2.384], "birefringence": 0.031, "reflectance_below_the_gap": 0.164, "electronic_polarisability_Å3_per_formula_unit": 38.0, "electronic_permittivity_tensor": [[5.54, 0, 0], [0, 5.54, 0], [0, 0, 5.68]], "born_charges_e": [{"site": "Zn", "mean": 2.01, "tensor": [[2.0, -0.03, 0.24], [-0.04, 1.99, 0.03], [0.2, -0.21, 2.04]]}, {"site": "Al1", "mean": 2.53, "tensor": [[2.43, 0.47, 0], [-0.47, 2.43, 0], [0, 0, 2.71]]}, {"site": "Al2", "mean": 2.53, "tensor": [[2.46, -0.48, 0], [0.48, 2.46, 0], [0, 0, 2.66]]}, {"site": "Se1", "mean": -2.04, "tensor": [[-1.91, -0.01, 0], [0.01, -1.91, 0], [0, 0, -2.29]]}, {"site": "Se2", "mean": -2.07, "tensor": [[-2.0, 0.03, 0], [-0.03, -2.0, 0], [0, 0, -2.19]]}, {"site": "Se3", "mean": -1.72, "tensor": [[-2.0, -0.04, 0], [0.04, -2.0, 0], [0, 0, -1.18]]}, {"site": "Se4", "mean": -1.75, "tensor": [[-1.01, 0, -0.32], [-0.01, -2.3, -0.09], [-0.41, -0.03, -1.94]]}]}, "ground_state": {"method": "r²SCAN", "program": "dft", "energy_above_hull_meV_per_atom": 21, "magnetic_order": "none"}, "notes_on_the_results": {"notes": ["Those differ slightly, which adds to the error of any difference between the runs, and can by itself fail a check.", "The field's k-mesh was a little too coarse. So HSE06's response is corrected by two thirds of the change that r²SCAN shows from that mesh to a converged one, since HSE06's electronic permittivity changed by about that share in our tests. Uncorrected, the mean electronic permittivity is 5.41."]}, "run_times": {"this_property": ["HSE06 single point (11 atoms, 16 k-points): 15 s on 16 vCPUs (AMD EPYC).", "HSE06 DFPT permittivity and Born charges with their ground state (11 atoms, 16 k-points): 7.8 min on 16 vCPUs (AMD EPYC).", "r²SCAN DFPT permittivity and Born charges with their ground state (11 atoms, 16 k-points): 2.3 min on 4 vCPUs (AMD EPYC).", "r²SCAN DFPT permittivity and Born charges with their ground state (11 atoms, 4×4×4 k-mesh, further k-points of its own for the field's response): 51 s on 16 vCPUs (AMD EPYC).", "Together these used 2.5 vCPU-hours."]}}